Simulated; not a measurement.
{"formula": "BaCo(SeO3)2", "space_group": "Pnma", "property": "refractive index and optical absorption", "method": {"name": "r²SCAN+U by independent particles, moved to HSE06's gap, without excitons, local fields, phonons or spin–orbit coupling", "program": "dft", "known_error": "We have no test on magnets, and in our tests on 54 other crystals with direct gaps over 1.2 eV, it missed the refractive index measured below the gap by 3% on average."}, "notes": ["In a magnet one shift for all transitions is crude, and those within an ion's own shell, which colour many such crystals, are missing. Its magnetic order, with its orbitals, has less symmetry than the given structure, and so adds to any difference between polarisations. Domains, or warmth, would average that part out.", "The onsets share the error of HSE06's gap. In our tests on 44 magnetic insulators of 3d metals, HSE06 missed the measured gap, mostly an edge of absorption, by 0.7 eV on average, and was usually too wide.", "Coordinates of k are in the reciprocal axes of the conventional cell.", "The remaining notes are on the crystal's structure and ground state.", "In our tests on oxides, the gap in r²SCAN with a U missed measured ones by 0.5 eV on average, and was about as often too wide as too narrow.", "r²SCAN+U can choose the wrong magnetic order, or give one to a crystal that really has none."], "structure": {"cell": {"a": 15.088, "b": 5.497, "c": 7.28}, "sites": [["Ba", "4c", 0.1178, 0.25, 0.0759], ["Co", "4c", 0.3754, 0.25, 0.2066], ["Se", "4c", 0.0149, 0.25, 0.6285], ["Se", "4c", 0.2314, 0.25, 0.5323], ["O", "4c", 0.3429, 0.25, 0.4862], ["O", "4c", 0.4065, 0.25, 0.9281], ["O", "8d", 0.0242, 0.0117, 0.7791], ["O", "8d", 0.2262, 0.0094, 0.6789]], "relaxed_in": "r²SCAN+U (U = 2.3 eV on Co)", "starting_structure": "a calculated one from the Materials Project"}, "values": {"refractive_index_at_long_wavelengths": 1.88, "electronic_permittivity": 3.55, "refractive_index_at_589_nm": 1.92, "refractive_index_at_589_nm_by_polarisation": {"along a": 1.92, "along b": 1.96, "along c": 1.87}, "birefringence_at_long_wavelengths": 0.08, "birefringence_at_589_nm": 0.086, "abbe_number": 35, "onset_of_direct_absorption_at_1_per_μm_eV": 4.64, "onset_above_band_gap_eV": 0.2, "onset_of_direct_absorption_at_10_per_μm_eV": 5.51, "direct_absorption_at_589_nm_per_μm": 0, "efficiency_of_an_ideal_solar_cell_0.5_μm_thick_by_direct_absorption_percent": 0.0}, "ground_state": {"method": "r²SCAN+U", "program": "dft", "energy_above_hull_meV_per_atom": 0, "magnetic_order": "antiferromagnetic"}, "notes_on_the_results": {"notes": ["Every transition is moved up by 0.92 eV, which makes the least direct gap 4.45 eV, as in HSE06. That is also its band gap.", "The transition across r²SCAN+U's least direct gap, at the zone-boundary point k = (0, 0.5, 0.5), is weak: its Kane energy 2|p|²/m is 0.02 eV, as a mean over polarisations (0.00 along a, 0.06 along b and 0.00 along c). The first transition at that point whose mean Kane energy is 1 eV or more lies 1.60 eV higher.", "Some polarisation reaches 1 per μm at 4.61 eV, and at 5.04 eV all of them do, a spread of 0.43 eV. By axis, it is first reached at 5.03 eV along a, 4.61 eV along b and 4.89 eV along c. In between, the strongest absorption falls back to 0.57 per μm, at 4.84 eV.", "Up to 11 eV, the mean ε₂, smoothed, has a peak of 3.7 at 7.8 eV."]}, "run_times": {"this_property": ["HSE06 single point with band energies (40 atoms, 8 k-points, bands at 4 k-points, spin-polarised): 2.8 min on 32 vCPUs (AMD EPYC).", "r²SCAN+U single point with independent-particle optics, 2 runs (40 atoms, 64 k-points, spin-polarised): 6.3 min (1 k-point for the optics, 111 empty bands) and 76 min (166 empty bands) on 16 vCPUs (AMD EPYC).", "Together these used 23 vCPU-hours."]}}